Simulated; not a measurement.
{"formula": "SrLaTeSe", "space_group": "R3m", "property": "Bader charges", "method": {"name": "r²SCAN+rVV10, with Bader's analysis of the density", "program": "our DFT code", "known_error": "In our tests on over 100 crystals, our DFT code's and VASP's mean charges of an element differed by 0.01 e in the median, and by about 0.3 e at most, in perchlorates, where our DFT code's match a calculation with all the electrons."}, "notes": ["A Bader charge is not an oxidation state: in a salt it's usually smaller, and in an alloy it also counts how the atoms share the space.", "Our own script averages the atoms' charges, and gives any maximum of the density on a bond between two like atoms of a non-metal or metalloid to those atoms.", "Electrons between the atoms, as in an electride, count as an atom's unless the density has a maximum there.", "The values leave out spin–orbit coupling."], "structure": {"cell": {"a": 4.446, "c": 22.363}, "sites": [["Sr", "3a", 0, 0, 0], ["La", "3a", 0, 0, 0.4878], ["Te", "3a", 0, 0, 0.2425], ["Se", "3a", 0, 0, 0.7445]], "relaxed_in": "r²SCAN+rVV10", "starting_structure": "a calculated one from the Alexandria database"}, "values": {"mean_charges_e": {"Sr": 1.42, "La": 1.58, "Te": -1.46, "Se": -1.55}, "mean_basin_volumes_Å3": {"Sr": 19.8, "La": 24.5, "Te": 45.6, "Se": 37.7}}, "ground_state": {"method": "r²SCAN+rVV10", "program": "our DFT code", "energy_above_hull_meV_per_atom": 79, "magnetic_order": "none"}, "run_times": {"this_property": ["Our DFT code, r²SCAN+rVV10 single point with Bader charges (4 atoms, 1,728 k-points): 49 s on 4 vCPUs (Intel Xeon)."]}}